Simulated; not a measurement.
{"fragment": "CH2NH2", "formula": "CH4N", "face": "Ru(10-11)", "about": "Part of a network of reactions for the thermal atomic layer deposition of Ru on itself. The slab was cut from the crystal at rev-vdW-DF2's lattice (a = 2.711, c = 4.276 Å), and is 6.5 Å thick, with its lowest 50% of atoms held. In rev-vdW-DF2 its surface energy is 10% above that of the lowest face that was tried, (0001). In rev-vdW-DF2's tests of this slab with Cl, CO and an adatom, a finer k-mesh than the energies' moved an energy of adsorption by up to 0.02 eV (1.0%), a wider cell (where the site was the same) by 0.008 eV (0.4%), and more held layers by 0.09 eV (4.8%), where the percentages are of those energies' mean size.", "method": "Plane-wave PAW DFT. rev-vdW-DF2 made the structures and vibrations, from starts that learned potentials proposed, and r²SCAN+rVV10, optB88-vdW and RPBE are single points on those structures. optB88-vdW is close kin to rev-vdW-DF2, so their agreement shows little, and RPBE has no dispersion, so it binds large fragments too weakly. A star marks what is adsorbed. Each fragment is alone in its cell on a clean face, where a film that grows is crowded and rough. Energies are electronic, with no zero-point energy unless they say so. The slab is Ru56, with its lowest 28 atoms held, in a cell of 0.93 nm² by 22.5 Å, with a dipole correction. Its k-mesh is 2×2 shifted for structures and 3×3 for energies, which are extrapolated from a Gaussian smearing of 0.2 eV. Each energy had a search for lower electronic states. rev-vdW-DF2's also tested for a magnet, and the other methods have spin only where it found one. Free molecules and solids were relaxed in rev-vdW-DF2 too, in cells and meshes of their own, and each method has one cutoff for them and the slab. Atoms count as bonded within 1.22 times the sum of their covalent radii plus 0.1 Å, and hollows of different stacking aren't told apart. Wavenumbers are with the slab held still, so by the reduced mass the stretch of a bond to one of its atoms is too low, by up to about half where that atom is much the lighter.", "search": "The learned potential PET-MAD relaxed 40 starts, which were made by docking it at random sites. It then tried 16 changes to the lowest. Another learned potential relaxed 96 more starts. DFT relaxed 5 of the proposed structures.", "known_errors": ["Against 9 binding energies of H, O and small molecules on Ru, Rh and Ir, derived from measurements, the mean absolute error was 0.33 eV (29% of the mean size) in rev-vdW-DF2, 0.49 (43%) in r²SCAN+rVV10, 0.33 (29%) in optB88-vdW and 0.29 (25%) in RPBE. In rev-vdW-DF2, all of them were too strong. RPBE's error is mostly that of NH₃ and two alkanes, which it binds too weakly or not at all. In rev-vdW-DF2, 7 differences between them of over 0.2 eV (0.61 on average) were 25% off, and 100% had the right sign. So rev-vdW-DF2 missed our pass mark (0.2 eV and 25%, with differences under 50% off and 85% right in sign). Trends between faces are barely tested. No measured case had a halogen, a precursor or a large ligand, or was on Mo or a compound.", "A random 75 early fragments were searched again, about three times as hard and from another seed. In rev-vdW-DF2 that found a state over 0.1 eV lower (3% of a mean formation energy) in 6 of them, by at most 0.8 eV. The larger ones among them had had about 50 to 65 starts on PET-MAD, where later ones have 112."], "first_starts_that_became_something_else_on_PET-MAD": {"CH2NH* + H*": 1}, "formation_energy_eV": {"reaction": "CH4(g) + NH3(g) → CH2NH2* + 1.5 H2(g)", "rev-vdW-DF2": -0.11, "r²SCAN+rVV10": -0.15, "optB88-vdW": -0.03, "RPBE": 0.91, "range": "1.06 eV, 353% of their mean size (0.12 eV without RPBE)", "signs": "differ, but only by RPBE's"}, "in_rev-vdW-DF2": {"bonded": "C to 2 Ru; H to 1 Ru; N to 1 Ru", "bonds_to_the_slab_Å": {"C1–Ru(s)": [2.17, 2.38], "H2–Ru(s)": [2.01], "N4–Ru(s)": [2.14]}, "own_bonds_Å": {"C1–H2": 1.14, "C1–H3": 1.1, "C1–N4": 1.48, "N4–H5": 1.02, "N4–H6": 1.02}, "bader_charge_e": -0.15, "bader_charges_e": {"C1": 0.03, "H2": -0.01, "H3": 0.06, "N4": -0.99, "H5": 0.38, "H6": 0.38}, "work_function_eV": {"clean": 5.2, "with_it": 4.18}, "d_band_centre_of_the_bonded_atoms_when_clean_eV": -1.38, "largest_move_of_a_slab_atom_Å": 0.08, "wavenumbers_cm-1": "133 178 227 388 439 505 598 908 953 999 1145 1207 1373 1549 2501 2945 3328 3414", "poses_and_their_eV_above_it_on_the_structures_mesh": [["C to 2 Ru; H to 1 Ru; N to 1 Ru", 0.0], ["C to 2 Ru; H to 1 Ru; N to 1 Ru", 0.03], ["C to 2 Ru; H to 1 Ru; N to 1 Ru", 0.05], ["C to 1 Ru; N to 1 Ru", 0.21]], "structure_Å": "C1 0.00 0.00 1.71; H2 0.71 -0.87 1.95; H3 -0.86 -0.21 2.36; N4 0.72 1.25 2.06; H5 0.09 1.97 2.42; H6 1.51 1.11 2.70; Ru(s) -0.95 0.26 -0.23; Ru(s) 1.24 -1.12 0.02; Ru(s) 1.28 1.68 0.03"}, "run_times": ["a search for a fragment's poses with the learned potential PET-MAD (62 atoms): 130 s on 16 vCPUs (Intel Xeon).", "relaxations with a learned potential, and not DFT (62 atoms): 5 s on one shared H100.", "rev-vdW-DF2 relaxation of a slab, 6 runs (56 to 62 atoms): 27 to 227 s each on 16 vCPUs (AMD EPYC, Intel Xeon).", "rev-vdW-DF2 single point on a slab, with a search for lower electronic states, 3 runs (56 to 62 atoms): 19 to 265 s each on 16 vCPUs (AMD EPYC).", "r²SCAN+rVV10 single point on a slab, with a search for lower electronic states, 2 runs (56 to 62 atoms): 134 to 170 s each on 16 vCPUs (AMD EPYC).", "optB88-vdW single point on a slab, with a search for lower electronic states, 2 runs (56 to 62 atoms): 31 to 45 s each on 16 vCPUs (AMD EPYC).", "RPBE single point on a slab, with a search for lower electronic states, 2 runs (56 to 62 atoms): 65 to 133 s each on 16 vCPUs (Intel Xeon).", "rev-vdW-DF2 force constants of an adsorbate by finite differences in the DFT code (62 atoms): 1,058 s on 16 vCPUs (Intel Xeon)."]}